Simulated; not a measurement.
{"step": "CCCHCC* → CCHCC* + C*", "face": "Ru(10-11)", "about": "Part of a network of reactions for the thermal atomic layer deposition of Ru on itself. The slab was cut from the crystal at rev-vdW-DF2's lattice (a = 2.711, c = 4.276 Å), and is 6.5 Å thick, with its lowest 50% of atoms held. In rev-vdW-DF2 its surface energy is 10% above that of the lowest face that was tried, (0001). In rev-vdW-DF2's tests of this slab with Cl, CO and an adatom, a finer k-mesh than the energies' moved an energy of adsorption by up to 0.02 eV (1.0%), a wider cell (where the site was the same) by 0.008 eV (0.4%), and more held layers by 0.09 eV (4.8%), where the percentages are of those energies' mean size.", "method": "Plane-wave PAW DFT in our DFT code. rev-vdW-DF2 made the structures and vibrations, from starts that learned potentials proposed, and r²SCAN+rVV10, optB88-vdW and RPBE are single points on those structures. optB88-vdW is close kin to rev-vdW-DF2, so their agreement shows little, and RPBE has no dispersion, so it binds large fragments too weakly. A star marks what is adsorbed. Each fragment is alone in its cell on a clean face, where a film that grows is crowded and rough. Energies are electronic, with no zero-point energy unless they say so. The slab is Ru56, with its lowest 28 atoms held, in a cell of 0.93 nm² by 22.5 Å, with a dipole correction. Its k-mesh is 2×2 shifted for structures and 3×3 for energies, which are extrapolated from a Gaussian smearing of 0.2 eV. Each energy had a search for lower electronic states. rev-vdW-DF2's also tested for a magnet, and the other methods have spin only where it found one. Wavenumbers are with the slab held still, so by the reduced mass the stretch of a bond to one of its atoms is too low, by up to about half where that atom is much the lighter. Reactants and products are each at their lowest found, and apart, from runs that aren't among those timed here. Atoms count as bonded within 1.22 times the sum of their covalent radii plus 0.1 Å, and hollows of different stacking aren't told apart.", "search": "The learned potential PET-MAD began 18 scans and 40 guesses with the bonds half made, and refined the lowest, which it also tried at 24 other places. Another learned potential climbed from 32 copies of the lowest tops. DFT tried 2 of the lowest paths, and a lower one may exist. Moves between sites and conformers are taken to be faster than the step. One calculator jumped between all these structures, which is the likely cause of any warning on its trajectory's energy.", "known_errors": ["Against 15 barriers of small molecules on Ru, Rh, Ir and NiAl, derived from measurements (three are those of functionals that match molecular beams, one of them RPBE), the mean absolute error was 0.41 eV (46% of the mean size) in rev-vdW-DF2, 0.50 (55%) in r²SCAN+rVV10, 0.35 (39%) in optB88-vdW and 0.16 (18%) in RPBE. On average rev-vdW-DF2 put the 7 from the gas 0.56 eV (77%) too low, the 5 splittings on the surface 0.29 eV (31%) too low and the 3 recombinations 0.28 eV (22%) too high. In rev-vdW-DF2, 29 differences between them of over 0.2 eV (0.87 on average) were 58% off, and 86% had the right sign. So rev-vdW-DF2 missed our pass mark (0.2 eV and 25%, with differences under 50% off and 85% right in sign). RPBE met it. Trends between faces are barely tested. No measured case had a halogen, a precursor or a large ligand, or was on Mo or a silicide.", "A random 162 steps were searched again on PET-MAD alone, about three times as hard and from another seed. In rev-vdW-DF2 its top was over 0.1 eV lower (about 14% of a typical barrier) in 24, and that much higher in 11. Only 10 of the lower ones were converged saddles that lead to the products, and those were at most 0.5 eV lower.", "As a test of the program alone, VASP made r²SCAN+rVV10 single points on the same structures for 1099 steps of smaller fragments without spin. Its barriers differed from our DFT code's by a mean 0.004 eV (0.6% of their mean size), and by at most 0.03."], "outcome": "The top is a saddle that was converged on DFT's forces, with a negative curvature along its mode. DFT relaxations from its two sides gave the structures before and after it. Those could stop at 0.05 eV/Å, so either may be a shelf and no true minimum.", "top_above_the_reactants_eV": {"rev-vdW-DF2": 0.88, "r²SCAN+rVV10": 0.88, "optB88-vdW": 0.97, "RPBE": 0.93, "range": "0.09 eV, 10% of their mean size (0.09 eV without RPBE)"}, "reaction_energy_eV": {"rev-vdW-DF2": -0.69, "r²SCAN+rVV10": -0.82, "optB88-vdW": -0.63, "RPBE": -0.64, "range": "0.19 eV, 27% of their mean size (0.19 eV without RPBE)", "signs": "agree"}, "rates": {"about": "By transition-state theory, at kT/h over the highest in free energy of the top and the two sides, with no tunnelling, diffusion or count of equivalent paths. Where two fragments meet, a constant is per site, and is to be multiplied by both coverages. The adsorbate's atoms vibrate harmonically on a rigid slab, with imaginary modes and those under 50 cm⁻¹ raised to that, which understates the entropy of what is loosely bound.", "°C": [200, 300, 400], "forward": {"rev-vdW-DF2_zero_point_change_to_the_top_eV": -0.05, "rev-vdW-DF2_prefactor_over_the_top_at_300_°C_per_s": "6.6e+12", "log10_rate_constant_per_s": {"rev-vdW-DF2": [3.9, 5.5, 6.6], "r²SCAN+rVV10": [4.0, 5.6, 6.7], "optB88-vdW": [3.0, 4.7, 6.0], "RPBE": [3.4, 5.1, 6.3], "range": [1.0, 0.9, 0.7], "range_without_RPBE": [1.0, 0.9, 0.7]}}, "backward": {"rev-vdW-DF2_zero_point_change_to_the_top_eV": -0.03, "rev-vdW-DF2_prefactor_over_the_top_at_300_°C_per_s": "4.8e+12", "log10_rate_constant_per_s": {"rev-vdW-DF2": [-3.8, -0.9, 1.1], "r²SCAN+rVV10": [-5.1, -2.0, 0.2], "optB88-vdW": [-4.1, -1.2, 0.9], "RPBE": [-3.8, -0.9, 1.1], "range": [1.3, 1.1, 0.9], "range_without_RPBE": [1.3, 1.1, 0.9]}}}, "in_rev-vdW-DF2": {"apart": {"CCCHCC*": "C to 4 Ru (×2); C to 2 Ru (×2); C to 1 Ru", "C*": "C to 5 Ru", "CCHCC*": "C to 3 Ru; C to 2 Ru; C to 1 Ru; C to 4 Ru"}, "along_the_path": {"before": {"eV_against_the_top_on_the_structures_mesh": -0.9, "parting_C5–C6_Å": 1.39, "bonded": "C to 4 Ru (×2); C to 2 Ru (×2); C to 1 Ru"}, "top": {"eV_against_the_top_on_the_structures_mesh": 0.0, "parting_C5–C6_Å": 1.92, "bonded": "C to 4 Ru (×2); C to 2 Ru; C to 1 Ru; C to 3 Ru"}, "after": {"eV_against_the_top_on_the_structures_mesh": -0.28, "parting_C5–C6_Å": 2.45, "bonded": "C to 4 Ru; C to 2 Ru; C to 1 Ru; C to 3 Ru; C to 5 Ru"}}, "at_the_top": {"bonds_to_the_slab_Å": {"C1–Ru(s)": [2.03, 2.15, 2.29, 2.35], "C2–Ru(s)": [2.09, 2.14], "C3–Ru(s)": [2.17], "C5–Ru(s)": [2.02, 2.1, 2.1], "C6–Ru(s)": [2.03, 2.06, 2.06, 2.08]}, "own_bonds_Å": {"C1–C2": 1.39, "C2–C3": 1.46, "C3–H4": 1.09, "C3–C5": 1.44, "C5–C6": 1.92}, "bader_charge_e": -1.66, "bader_charges_e": {"C1": -0.44, "C2": -0.28, "C3": -0.03, "H4": 0.09, "C5": -0.38, "C6": -0.62}, "work_function_eV": {"clean": 5.2, "with_it": 4.94}, "d_band_centre_of_the_bonded_atoms_when_clean_eV": -1.38, "largest_move_of_a_slab_atom_Å": 0.14, "wavenumbers_cm-1": "320i 256 291 309 373 376 422 433 478 506 529 627 775 927 1097 1200 1332 3051", "structure_Å": "C1 0.00 0.00 0.97; C2 -1.26 -0.06 1.57; C3 -2.12 -1.12 2.07; H4 -1.84 -1.78 2.90; C5 -3.26 -1.33 1.21; C6 -5.09 -1.43 0.64; Ru(s) 1.07 1.26 -0.21; Ru(s) 1.07 -1.42 -0.23; Ru(s) -1.62 1.36 0.09; Ru(s) -1.53 -1.51 0.02; Ru(s) -3.81 -0.06 -0.26; Ru(s) -3.82 -2.83 -0.16; Ru(s) -6.44 -0.02 0.05; Ru(s) -6.50 -2.81 0.04"}}, "run_times": ["a search for a fragment's poses with the learned potential PET-MAD (62 atoms): 333 s on 16 vCPUs (AMD EPYC).", "a search for a step's saddles with the learned potential PET-MAD (62 atoms): 693 s on 16 vCPUs (Intel Xeon).", "rev-vdW-DF2 search for a saddle and its ends in our DFT code, with the learned potential PET-MAD choosing the steps (62 atoms): 681 s on 16 vCPUs (AMD EPYC).", "rev-vdW-DF2 relaxation of a slab in our DFT code (56 atoms): 27 s on 16 vCPUs (AMD EPYC).", "rev-vdW-DF2 single point on a slab in our DFT code, with a search for lower electronic states, 3 runs (56 to 62 atoms): 19 to 477 s each on 16 vCPUs (AMD EPYC, Intel Xeon).", "r²SCAN+rVV10 single point on a slab in our DFT code, with a search for lower electronic states, 2 runs (56 to 62 atoms): 134 to 286 s each on 16 vCPUs (AMD EPYC).", "optB88-vdW single point on a slab in our DFT code, with a search for lower electronic states, 2 runs (56 to 62 atoms): 35 to 45 s each on 16 vCPUs (AMD EPYC).", "RPBE single point on a slab in our DFT code, with a search for lower electronic states, 2 runs (56 to 62 atoms): 55 to 65 s each on 16 vCPUs (Intel Xeon).", "searches for saddles and their ends with a learned potential, and not DFT (62 atoms): 20 s on one shared H100.", "rev-vdW-DF2 force constants of an adsorbate by finite differences in our DFT code (62 atoms): 814 s on 16 vCPUs (AMD EPYC)."]}